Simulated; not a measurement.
{"formula": "PtI3", "space_group": "C2/c", "property": "self-trapping of a carrier as a small polaron", "of": {"carrier": "electron"}, "method": {"name": "r²SCAN+rVV10 supercell at one k-point, searched from several distortions in PBEsol, with the carrier's self-interaction avoided by taking its energy from an orbital of the distorted, neutral cell and its forces from a run with a twentieth of it, and corrected for the cell's size", "program": "VASP 6.6.1, with our DFT code for the permittivities, and pydefect 0.10.1 for the correction", "known_error": "In 34 cases in oxides and halides, of which only three were free holes, it agreed with measurement on whether a carrier traps itself."}, "notes": ["A starting distortion around a single atom was calculated for Pt, and for no other element.", "Only a few of the crystal's bonds and sites were distorted, so a trap elsewhere isn't ruled out.", "The values leave out spin–orbit coupling."], "caution": "The crystal's structure or ground state is in some doubt; see the notes after the results.", "structure": {"cell": {"a": 6.737, "b": 12.034, "c": 13.333, "beta": 100.94}, "sites": [["Pt", "4c", 0.25, 0.25, 0], ["Pt", "4e", 0, 0.595, 0.25], ["I", "8f", 0.1075, 0.246, 0.6208], ["I", "8f", 0.1314, 0.4348, 0.1382], ["I", "8f", 0.1443, 0.0992, 0.1229]], "relaxed_in": "r²SCAN+rVV10", "starting_structure": "a calculated one from the Materials Project"}, "values": {"trapping_energy_eV": 0.0}, "ground_state": {"method": "r²SCAN+rVV10", "program": "our DFT code", "energy_above_hull_meV_per_atom": 0, "magnetic_order": "none"}, "notes_on_the_results": {"notes": ["The supercell has 48 atoms, and its images lie 11.8 Å apart. In that cell, at one mean-value k-point, away from Γ, VASP relaxed one starting distortion with PBEsol, in which it never bound the electron, and then that one with r²SCAN+rVV10. In r²SCAN+rVV10, at that k-point, the undistorted cell's lowest empty orbital is 52% on I and 48% on Pt, counting only what lies within spheres about the atoms, which would miss much of it if it is s-like.", "No self-trapped electron was found. Held on a row of Pt atoms, 7.91 to 8.83 Å apart, that runs right through the supercell and its images, it costs 0.27 eV more than a free electron at the conduction-band bottom, and is on the verge of spreading out. So the trapping energy is given as 0. A large polaron, wider than the cell, isn't ruled out.", "The remaining notes are on the crystal's structure and ground state.", "The ground state's band edges weren't searched for again with spin–orbit coupling, so its gap with that may be too wide.", "In r²SCAN+rVV10, a gap as narrow as this crystal's is often half the real one, or less."]}, "run_times": {"this_property": ["Our DFT code, r²SCAN single point (16 atoms, 24 k-points): 19 s on 4 vCPUs (AMD EPYC).", "Our DFT code, r²SCAN single point (16 atoms, 80 k-points): 18 s on 16 vCPUs (AMD EPYC).", "Our DFT code, r²SCAN single point with band energies, 2 runs (16 atoms, 50 k-points): 17 s (bands at 30 k-points) and 24 s (bands at 75 k-points) on 16 vCPUs (AMD EPYC).", "Our DFT code, r²SCAN DFPT permittivity and Born charges with their ground state (16 atoms, 24 k-points): 7.6 min on 16 vCPUs (AMD EPYC).", "Our DFT code, r²SCAN DFPT Γ-point phonons with their ground state (16 atoms, 24 k-points): 2.6 min on 16 vCPUs (Intel Xeon).", "pydefect, finite-size charge corrections: 2 s on 4 vCPUs (AMD EPYC)."]}}